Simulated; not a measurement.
{"formula": "Pd3Sn", "space_group": "Pmmn", "property": "Bader charges", "method": {"name": "r²SCAN, with Bader's analysis of the density", "program": "our DFT code", "known_error": "In our tests on over 100 crystals, our DFT code's and VASP's mean charges of an element differed by 0.01 e in the median, and by about 0.3 e at most, in perchlorates, where our DFT code's match a calculation with all the electrons."}, "notes": ["A Bader charge is not an oxidation state: in a salt it's usually smaller, and in an alloy it also counts how the atoms share the space.", "Our own script averages the atoms' charges, and gives any maximum of the density on a bond between two like atoms of a non-metal or metalloid to those atoms.", "Electrons between the atoms, as in an electride, count as an atom's unless the density has a maximum there.", "The values leave out spin–orbit coupling."], "structure": {"origin_choice": 2, "cell": {"a": 4.627, "b": 5.756, "c": 4.806}, "sites": [["Pd", "2a", 0.25, 0.25, 0.1833], ["Pd", "4e", 0.25, 0.5006, 0.6833], ["Sn", "2b", 0.25, 0.75, 0.1865]], "relaxed_in": "r²SCAN", "starting_structure": "a guess, made by putting other elements into another crystal's structure, and relaxing or resizing it with learned potentials"}, "values": {"mean_charges_e": {"Pd": -0.28, "Sn": 0.83}, "mean_basin_volumes_Å3": {"Pd": 16.1, "Sn": 15.7}}, "ground_state": {"method": "r²SCAN", "program": "our DFT code", "energy_above_hull_meV_per_atom": 18, "magnetic_order": "none"}, "notes_on_the_results": {"notes": ["The remaining notes are on the crystal's structure and ground state.", "The crystal lies 18 meV per atom above another structure of this formula, a measured one (COD 9004160) in space group Pm-3m."]}, "run_times": {"this_property": ["Our DFT code, r²SCAN single point with Bader charges (8 atoms, 672 k-points): 53 s on 4 vCPUs (Intel Xeon)."]}}